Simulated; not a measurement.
{"formula": "SrRh2Ga", "space_group": "R-3m", "property": "relaxed structure and formation energy", "method": {"name": "r²SCAN", "program": "dft", "known_error": "On alloys and other crystals with few anions or none in our tests, it missed measured formation enthalpies by 0.05 eV per atom and volumes by 1.5% on average. Its competing phases and elements may have used any of our builds. Put on one zero, their energies agreed within 0.13 meV per atom in nine of ten, but about one magnetic run in fifty ended in another state."}, "notes": ["A learned potential took the relaxation's first steps, and DFT finished it. No distortion of lower symmetry was looked for, except any that an order of spins or orbitals brings, so the crystal may be unstable against one.", "The hull is built from a list of measured and predicted phases of these elements, in the same method. Most of those were relaxed by a learned potential and then loosely by DFT, which in a few left the potential's cell as it was.", "In our tests the cohesive energies of 22 transition metals missed by 0.4 eV per atom on average, and a compound carries its elements' errors in proportion.", "The states at the Fermi level are averaged over about 0.1 eV.", "A label such as Sr1 counts that element's sites, in the structure's order.", "The formation energy is relative to fcc Sr (ferromagnetic in r²SCAN, unlike the real metal; the moments lower that metal by about 8 meV per Sr atom), fcc Rh and α-Ga.", "Our list of phases has no other structure of this formula, so none was compared."], "structure": {"cell": {"a": 5.66, "c": 23.833}, "sites": [["Sr", "3a", 0, 0, 0], ["Sr", "6c", 0, 0, 0.1391], ["Rh", "18h", 0.1662, 0.8338, 0.4132], ["Ga", "3b", 0, 0, 0.5], ["Ga", "6c", 0, 0, 0.3333]], "relaxed_in": "r²SCAN", "before_relaxation": {"source": "a guess, made by putting other elements into another crystal's structure, and relaxing or resizing it with learned potentials", "space_group": "R-3m", "cell": {"a": 5.673, "c": 23.744}, "sites": [["Sr", "3a", 0, 0, 0], ["Sr", "6c", 0, 0, 0.1392], ["Rh", "18h", 0.166, 0.834, 0.4134], ["Ga", "3b", 0, 0, 0.5], ["Ga", "6c", 0, 0, 0.3335]]}}, "values": {"formation_energy_eV_per_atom": -0.595, "energy_above_hull_meV_per_atom": 4, "cohesive_energy_eV_per_atom": 4.47, "band_gap_eV": 0.0, "states_at_fermi_level_per_eV_per_atom": 0.5, "unenhanced_sommerfeld_coefficient_mJ_per_K2_per_mol_of_atoms": 1.19, "density_g_per_cm3": 8.21, "volume_Å3_per_atom": 18.37, "magnetic_order": "none", "dimensions_of_bonding": 3, "is_polar": false, "nearest_neighbours_Å": {"Rh–Ga": 2.51, "Sr–Rh": 3.16, "Sr–Ga": 3.27}, "neighbours": {"Sr1": "6 Ga at 3.27 Å, 2 Sr at 3.31 Å and 12 Rh at 3.41 Å", "Sr2": "9 Rh (6 at 3.16 and 3 at 3.18 Å), 4 Sr (1 at 3.31 and 3 at 3.52 Å) and 3 Ga at 3.33 Å", "Rh": "3 Ga (2 at 2.51 and 1 at 2.63 Å), 4 Rh (2 at 2.82 and 2 at 2.84 Å) and 5 Sr (2 at 3.16, 1 at 3.18 and 2 at 3.41 Å)", "Ga1": "6 Rh at 2.63 Å and 6 Sr at 3.33 Å [icosahedron]", "Ga2": "6 Rh at 2.51 Å, 3 Sr at 3.27 Å and 3 Ga at 3.27 Å"}, "lowest_mixture_of_other_formulas": [{"formula": "Sr5Rh12Ga7", "space_group": "R-3m", "share_of_atoms": 0.75, "formation_energy_eV_per_atom": -0.654, "structure_is_by_analogy": true}, {"formula": "Sr2Rh2Ga", "space_group": "C2/c", "share_of_atoms": 0.156, "formation_energy_eV_per_atom": -0.53, "structure_is_from": "OQMD"}, {"formula": "SrRh2", "space_group": "Fd-3m", "share_of_atoms": 0.094, "formation_energy_eV_per_atom": -0.278, "structure_is_from": "the Materials Project"}], "energy_above_that_mixture_meV_per_atom": 4}, "notes_on_the_results": {"notes": ["The relaxed crystal is itself among the listed phases, one built by analogy with a form of SmRh₂Ga.", "No lower state came from starting with parallel spins."]}, "run_times": {"relaxation_and_ground_state": ["The learned potential PET-MAD, first guess at the structure, which DFT may not use (12 atoms): 8 s on 4 vCPUs (AMD EPYC).", "r²SCAN single point, 5 runs (12 atoms): from 9 s (196 k-points, light settings) to 23 s (500 k-points) on 4 vCPUs (AMD EPYC), summing to 78 s.", "r²SCAN relaxation, 2 runs (12 atoms): 11 s (196 k-points, 5 steps) and 14 s (500 k-points, 4 steps) on 16 vCPUs (AMD EPYC).", "r²SCAN single point with band energies (12 atoms, 196 k-points, bands at 150 k-points): 13 s on 16 vCPUs (AMD EPYC).", "Together these used 16 vCPU-minutes."]}}